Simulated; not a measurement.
{"formula": "La12Co5In", "space_group": "Immm", "property": "magnetic ground state among collinear orders", "method": {"name": "r²SCAN", "program": "dft", "known_error": "On metals of V to Ni other than oxides and halides in our tests, it told rightly whether a magnet has a net moment or is an antiferromagnet in 82 of 96, made strong magnets' net moments 14% too large on average, and gave moments to 13 of 22 that have no magnetic order. Its competing phases and elements may have used any of our builds. Put on one zero, their energies agreed within 0.13 meV per atom in nine of ten, but about one magnetic run in fifty ended in another state."}, "notes": ["The moments are spins alone, and a site's is that within a sphere whose radius is about 0.4 of its atom's shortest bond.", "A label such as La1 counts that element's sites, in the structure's order.", "The polarisation is averaged over about 0.1 eV.", "Moments that are too large can reverse the polarisation's sign, as they do in iron.", "r²SCAN puts the magnetic metals Cr, Fe and Co too low in energy beside many of their compounds, so one that has been made can seem unstable, most of all where that element is among its competing phases.", "In our tests r²SCAN made most magnetic metals' net moments too large, a few by over half. A weak moment can be several times too large, and even a large one may not be real."], "caution": "Some of these results are doubtful; see the notes after them.", "values": {"magnetic_order": "ferrimagnetic", "kind_of_order_is_decided_in_this_method": true, "net_moment_μB_per_formula_unit": 0.68, "magnetisation_T": 0.015, "site_moments_μB": {"La1": -0.07, "La3": 0.05, "Co1": 1.56, "Co2": 0.87, "Co3": -1.1}, "spin_polarisation_at_fermi_level_percent": 3, "list_of_orders": [{"order": "the ground state's order (spins opposed in none of the Co3–Co3 pairs at 2.34 Å, none of the Co2–Co2 pairs at 3.39 Å, all of the Co2–Co3 pairs at 4.37 Å and all of the Co1–Co3 pairs at 5.04 Å)", "energy_meV_per_magnetic_atom": 0}, {"order": "spins opposed in none of the Co3–Co3 pairs at 2.34 Å, none of the Co2–Co2 pairs at 3.39 Å, none of the Co2–Co3 pairs at 4.37 Å and all of the Co1–Co3 pairs at 5.04 Å", "energy_meV_per_magnetic_atom": 10.2}, {"order": "spins opposed in none of the Co3–Co3 pairs at 2.34 Å, none of the Co2–Co2 pairs at 3.39 Å, all of the Co2–Co3 pairs at 4.37 Å and none of the Co1–Co3 pairs at 5.04 Å", "energy_meV_per_magnetic_atom": 23}, {"order": "spins opposed in all of the Co3–Co3 pairs at 2.34 Å, none of the Co2–Co2 pairs at 3.39 Å, all of the Co2–Co3 pairs at 4.37 Å and half of the Co1–Co3 pairs at 5.04 Å (0.5 to 1.6 μB on Co)", "energy_meV_per_magnetic_atom": 29}]}, "structure": {"cell": {"a": 9.806, "b": 10.118, "c": 10.38}, "sites": [["La", "8l", 0, 0.1887, 0.2143], ["La", "8m", 0.3183, 0, 0.3281], ["La", "8n", 0.2907, 0.1767, 0], ["Co", "2a", 0, 0, 0], ["Co", "4g", 0, 0.3323, 0], ["Co", "4j", 0.5, 0, 0.1125], ["In", "2c", 0.5, 0.5, 0]], "relaxed_in": "r²SCAN", "starting_structure": "a calculated one from the Alexandria database"}, "ground_state": {"method": "r²SCAN", "program": "dft", "energy_above_hull_meV_per_atom": 32}, "notes_on_the_results": {"notes": ["By their coarse meshes of k-points, the list's energies can be several meV off.", "Spins are parallel out to 3.39 Å, and opposed in all of the Co2–Co3 pairs at 4.37 Å and in all of the Co1–Co3 pairs at 5.04 Å.", "This is the lowest state found from 23 collinear starts. The list's distances and energies, per Co, are from rougher runs with fewer k-points, on the structure relaxed from parallel spins. Some spins of a parallel start turned over by themselves, so there is no relaxed parallel state to compare with. One of the rougher runs did end with its spins parallel, at +33 on the list's scale. The list leaves out further states, from +30 up."]}}